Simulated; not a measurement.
{"formula": "C5H9N2O8Tb", "space_group": "C222_1", "property": "second-order optical susceptibility", "method": {"name": "r²SCAN perturbation theory to third order, for the electrons at low frequency with the ions held, on the structure from r²SCAN+rVV10", "program": "Our DFT code, with our own scripts for the figures over directions", "known_error": "In our tests on 17 crystals with gaps over 1.5 eV in r²SCAN, a main entry was typically 15% from the one measured with infrared light and at worst 3 times it, in NaNO₂, and small entries were far rougher."}, "notes": ["The response has local fields but no excitons, and keeps r²SCAN's own gap, which is about 5.1 eV on its k-mesh, though a mesh can miss the band edges.", "d is half of χ⁽²⁾, in Voigt's notation with x, y and z along a, b and c. Symmetry, and Kleinman's at low frequency, gives the entries that aren't listed, and all change sign in the inverted crystal.", "A powder's d is Kurtz and Perry's root mean square over orientations, which ignores phase matching. The largest d is a size, without its sign.", "The groups that contain hydrogen are held in one orientation here. In a real crystal such groups often turn or are disordered, which can average their share of the effect away.", "The tests that give the known error had no compound of Tb.", "The remaining notes are on the crystal's structure and ground state.", "Tb is calculated as trivalent, with its 4f electrons held in the core, so their moment and levels are left out. Its PAW file is pslibrary's, regenerated with an added f projector that was set by agreement with VASP.", "Tb's filled 4f level can really lie above the anions' bands, and narrow the gap greatly.", "The gap in r²SCAN+rVV10 is usually too narrow, unless a real 4f level lies inside it."], "values": {"powder_d_pm_per_V": 0.24, "largest_d_with_pump_and_harmonic_polarised_alike_pm_per_V": 0.33, "light_polarised_for_that_d": "at θ = 55° from z and φ = 45° from x", "d_pm_per_V": {"d14": -0.29}, "refractive_indices_for_light_polarised": {"along a": 1.574, "along b": 1.612, "along c": 1.537}, "miller_ratio_pm_per_V": 0.075}, "structure": {"cell": {"a": 6.628, "b": 18.475, "c": 8.387}, "sites": [["N", "8c", 0.1399, 0.0603, 0.3333], ["H", "4a", 0.2571, 0, 0], ["H", "4b", 0, 0.1521, 0.25], ["H", "4b", 0, 0.8137, 0.25], ["H", "8c", 0.1583, 0.0055, 0.3276], ["H", "8c", 0.1915, 0.2104, 0.0482], ["H", "8c", 0.2365, 0.091, 0.3996], ["Tb", "4b", 0, 0.3568, 0.25], ["C", "4a", 0.4237, 0, 0], ["C", "4b", 0, 0.0932, 0.25], ["C", "4b", 0, 0.8733, 0.25], ["C", "8c", 0.2282, 0.2567, 0.97], ["O", "8c", 0.0142, 0.4495, 0.0692], ["O", "8c", 0.1649, 0.095, 0.7742], ["O", "8c", 0.1751, 0.3185, 0.0158], ["O", "8c", 0.1796, 0.2557, 0.3423]], "relaxed_in": "r²SCAN+rVV10", "starting_structure": "a measured one from the Crystallography Open Database"}, "ground_state": {"method": "r²SCAN+rVV10", "program": "our DFT code", "energy_above_hull_meV_per_atom": 127, "magnetic_order_without_4f_moments": "none"}, "notes_on_the_results": {"notes": ["Miller's ratio is the powder's d over the cube of the mean linear susceptibility. The run bounds its own numerical error at 0.01 pm/V in an entry of d."]}, "run_times": {"this_property": ["Our DFT code, r²SCAN DFPT Raman tensors and χ⁽²⁾ with their ground state (50 atoms, 6 k-points, 96-point k-mesh for the field's response in a reduced basis): 29 min on 16 vCPUs (Intel Xeon)."]}}